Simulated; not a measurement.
{"formula": "C22H20CuN4O6", "space_group": "P-1", "property": "magnetic ground state among collinear orders", "method": {"name": "r²SCAN+rVV10", "program": "dft", "known_error": "On insulators without a U in our tests, it told rightly whether a magnet has a net moment or is an antiferromagnet in 124 of 135, missed measured ordered moments by 0.4 μB on average, and gave an order to 9 of 22 that really have none. Its competing phases and elements may have used one too. Put on one zero, their energies agreed within 0.13 meV per atom in nine of ten, but about one magnetic run in fifty ended in another state."}, "notes": ["The moments are spins alone, and a site's is that within a sphere whose radius is about 0.4 of its atom's shortest bond.", "A label such as N2 counts that element's sites, in the structure's order.", "r²SCAN binds monovalent Cu in oxides too weakly against divalent Cu and the metal, by about 0.1 eV for each Cu atom in our test against measurement. So it makes Cu₂O unstable against CuO and Cu, though the real one is stable.", "Without a U, the gap in r²SCAN+rVV10 of a compound with moments on an open d shell can be several times too narrow."], "caution": "Some of these results are doubtful; see the notes after them.", "values": {"magnetic_order": "ferromagnetic", "kind_of_order_is_decided_in_this_method": false, "net_moment_μB_per_formula_unit": 1.0, "magnetisation_T": 0.024, "site_moments_μB": {"N2": 0.06, "Cu": 0.63, "O2": 0.07}, "list_of_orders": [{"order": "spins opposed in all of the Cu–Cu pairs at 5.25 Å, none at 9.94 Å and none at 10.66 Å", "energy_meV_per_magnetic_atom": -0.2}, {"order": "spins opposed in all of the Cu–Cu pairs at 5.25 Å, none at 9.94 Å and all at 10.66 Å", "energy_meV_per_magnetic_atom": -0.2}, {"order": "spins opposed in none of the Cu–Cu pairs at 5.25 Å, all at 9.94 Å and none at 10.66 Å", "energy_meV_per_magnetic_atom": -0.2}, {"order": "spins opposed in none of the Cu–Cu pairs at 5.25 Å, all at 9.94 Å and all at 10.66 Å", "energy_meV_per_magnetic_atom": -0.2}, {"order": "parallel spins", "energy_meV_per_magnetic_atom": 0}]}, "structure": {"cell": {"a": 5.247, "b": 9.942, "c": 10.73, "alpha": 66.53, "beta": 75.11, "gamma": 87.49}, "sites": [["N", "2i", 0.1979, 0.8034, 0.5763], ["N", "2i", 0.2176, 0.8346, 0.9821], ["H", "2i", 0.0209, 0.8129, 0.8472], ["H", "2i", 0.2034, 0.5802, 0.854], ["H", "2i", 0.2413, 0.5445, 0.3441], ["H", "2i", 0.2474, 0.0983, 0.3129], ["H", "2i", 0.3005, 0.4594, 0.5147], ["H", "2i", 0.3402, 0.3821, 0.8762], ["H", "2i", 0.4466, 0.8416, 0.1111], ["H", "2i", 0.502, 0.0271, 0.3979], ["H", "2i", 0.4922, 0.4186, 0.3749], ["H", "2i", 0.4732, 0.9862, 0.2555], ["Cu", "1a", 0, 0, 0], ["C", "2i", -0.0017, 0.7968, 0.4149], ["C", "2i", 0.0668, 0.165, 0.7203], ["C", "2i", 0.1016, 0.3213, 0.4613], ["C", "2i", 0.1576, 0.7625, 0.9101], ["C", "2i", 0.1872, 0.8704, 0.4453], ["C", "2i", 0.2645, 0.6319, 0.9142], ["C", "2i", 0.2943, 0.4442, 0.4206], ["C", "2i", 0.3635, 0.0032, 0.3484], ["C", "2i", 0.3989, 0.7812, 0.0546], ["C", "2i", 0.4451, 0.5711, 0.9942], ["C", "2i", 0.483, 0.3477, 0.938], ["O", "2i", 0.0114, 0.6801, 0.6368], ["O", "2i", 0.0573, 0.9551, 0.1808], ["O", "2i", 0.2238, 0.2426, 0.7363]], "relaxed_in": "r²SCAN+rVV10", "starting_structure": "a measured one from the Crystallography Open Database"}, "ground_state": {"method": "r²SCAN+rVV10", "program": "dft", "energy_above_hull_meV_per_atom": 260}, "notes_on_the_results": {"notes": ["By their coarse meshes of k-points, the list's energies can be several meV off.", "The lowest orders that were compared lie within 1 meV per magnetic atom of each other, so in this method the crystal would order only below about 10 K, if at all, unless other pairs of spins couple more strongly.", "Its volume ends 5% smaller and its cell's a ends 9% shorter than in the measured structure from which it began. The calculation leaves out thermal and zero-point expansion.", "The magnetic order is undecided, since the lowest states are too close to rank with confidence. One of them has opposed spins and no net moment, and the values are for another.", "No state is clearly lower than this one, of those found from 13 collinear starts. The list's distances and energies, per Cu, are from rougher runs with fewer k-points, on the structure relaxed from parallel spins. With the full k-points, and relaxed only where that promised a gain, the best other state lies 0.2 meV per Cu lower. That is so slight that parallel spins are shown by convention. The list leaves out further states, from 0.0 up."]}}